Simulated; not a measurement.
{"formula": "K2Mg3F8", "space_group": "C2/m", "property": "Bader charges", "method": {"name": "r²SCAN, with Bader's analysis of the density", "program": "our DFT code", "known_error": "In our tests on over 100 crystals, our DFT code's and VASP's mean charges of an element differed by 0.01 e in the median, and by about 0.3 e at most, in perchlorates, where our DFT code's match a calculation with all the electrons."}, "notes": ["A Bader charge is not an oxidation state: in a salt it's usually smaller, and in an alloy it also counts how the atoms share the space.", "Our own script averages the atoms' charges, and gives any maximum of the density on a bond between two like atoms of a non-metal or metalloid to those atoms.", "The remaining notes are on the crystal's structure and ground state.", "The gap of a halide in r²SCAN is typically 25 to 35% too narrow, by our tests."], "structure": {"cell": {"a": 12.355, "b": 6.202, "c": 5.255, "beta": 108.95}, "sites": [["K", "4i", 0.2746, 0, 0.8317], ["Mg", "2a", 0, 0, 0], ["Mg", "4h", 0, 0.2596, 0.5], ["F", "4i", 0.0874, 0, 0.4004], ["F", "4i", 0.4013, 0, 0.5335], ["F", "8j", 0.0896, 0.2177, 0.882]], "relaxed_in": "r²SCAN", "starting_structure": "a calculated one from the Alexandria database"}, "values": {"mean_charges_e": {"K": 0.9, "Mg": 1.79, "F": -0.9}, "mean_basin_volumes_Å3": {"K": 19.7, "Mg": 4.5, "F": 16.3}}, "ground_state": {"method": "r²SCAN", "program": "our DFT code", "energy_above_hull_meV_per_atom": 73, "magnetic_order": "none"}, "notes_on_the_results": {"notes": ["The basins leave out 4% of the cell, where the density is under 0.001 electrons per bohr³."]}, "run_times": {"this_property": ["Our DFT code, r²SCAN single point with Bader charges (13 atoms, 192 k-points): 26 s on 4 vCPUs (Intel Xeon)."]}}